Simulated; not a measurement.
{"formula": "Ba4AsSe3", "space_group": "I4/mmm", "property": "orbital make-up of the electronic states", "method": {"name": "r²SCAN+rVV10, with Löwdin's projections of the states", "program": "our DFT code", "known_error": "In our tests on 61 crystals, our DFT code and VASP agreed within 0.05 eV on a centre and 1 point on a share nine times in ten, but another choice of orbitals often changes a share by 10 to 60% of itself, and typically moves a centre by 0.1 eV, or by 0.3 for an early metal's d and 0.7 for a metal's p."}, "notes": ["Our DFT code projects the states on free atoms' orbitals, made orthogonal by Löwdin's method, and our own script averages over energy, so counts and shares are approximate.", "A shell's centre is the mean energy of the middle 80% of its filled states, over all its element's atoms, and its marks are the means around their 10% and 90% points. Its count includes its share of the bonds, so a formally empty shell has one too.", "Energies are from the Fermi level, and states are counted down to −17 eV. A shell may have gaps between its marks, so its centre is a mean and needn't be a level. Weight in a distant band can pull a mark far out, and the centre too.", "Densities of states are of both spins, and are converged to about 5%, except beside narrow peaks and in dips. Those at the Fermi level are averaged over about 0.1 eV, so beside a steep edge they take in its tail.", "The rest of the states lies in shells that aren't named, such as most elements' outer s, or in no orbital, as between the atoms. Most metals' empty p shells aren't projected on, so their neighbours' counts and shares take in part of that weight.", "The empty d shell of Ba is projected on for the shares, and not for the counts.", "The d shell of Ba is wide enough to take in part of the neighbours' states, so its weight at the Fermi level can be too high.", "These states are calculated without spin–orbit coupling, which would split Ba 5p and Se 4p.", "The remaining notes are on the crystal's structure and ground state.", "r²SCAN+rVV10 can give a metal moments that are too large, or that the real one lacks, and can choose the wrong order."], "caution": "The crystal's structure or ground state is in some doubt; see the notes after the results.", "values": {"filled_shells": {"Ba 5p": {"electrons_per_atom": 6.0, "centre_eV": -12.41, "lower_mark_eV": -12.9, "upper_mark_eV": -11.6}, "As 4s": {"electrons_per_atom": 1.8, "centre_eV": -8.85, "lower_mark_eV": -10.5, "upper_mark_eV": -8.3}, "As 4p": {"electrons_per_atom": 4.5, "centre_eV": -0.61, "lower_mark_eV": -1.7, "upper_mark_eV": -0.2}, "Se 4p": {"electrons_per_atom": 5.5, "centre_eV": -1.32, "lower_mark_eV": -2.0, "upper_mark_eV": -0.8}}, "states_at_the_fermi_level_per_eV_per_atom": 0.27, "mean_states_per_eV_per_atom_in_ranges_from_the_fermi_level": {"−1.5 to 0 eV": 1.39, "−0.3 to 0 eV": 0.7, "0 to 0.3 eV": 0.25, "0 to 1.5 eV": 0.084}, "shares_at_the_fermi_level_percent": {"As 4p": 66, "Ba 5d": 15, "Se 4p": 14, "the rest": 5}, "states_at_the_fermi_level_per_eV_per_atom_of_its_element": {"Ba 5d": 0.079, "As 4s": 0.005, "As 4p": 1.42, "Se 4p": 0.1}}, "structure": {"cell": {"a": 6.602, "c": 13.334}, "sites": [["Ba", "4c", 0, 0.5, 0], ["Ba", "4e", 0, 0, 0.2539], ["As", "2a", 0, 0, 0], ["Se", "2b", 0, 0, 0.5], ["Se", "4d", 0, 0.5, 0.25]], "relaxed_in": "r²SCAN+rVV10", "starting_structure": "a calculated one from the Alexandria database"}, "ground_state": {"method": "r²SCAN+rVV10", "program": "our DFT code", "energy_above_hull_meV_per_atom": 106, "magnetic_order": "antiferromagnetic", "kind_of_order_is_decided_in_this_method": false}, "notes_on_the_results": {"notes": ["Within 1.5 eV of the Fermi level the density of states, per eV and atom and averaged over about 0.1 eV, is highest (2.71) at −1.15 eV. It stays above half of that from −1.48 to −0.88 eV. Within 1.5 eV of the Fermi level it is lowest (0.000) at +1.20 eV.", "The remaining notes are on the crystal's structure and ground state.", "The magnetic order is undecided, since the lowest states are too close to rank with confidence.", "In its magnetic order, a distortion shifts atoms by up to 0.03 Å, which is averaged out in the structure that is given."]}, "run_times": {"this_property": ["Our DFT code, r²SCAN+rVV10 single point with density of states, 2 runs (32 atoms, 108 k-points, 363-point k-mesh for the density of states, spin-polarised): 18 to 21 min each on 16 vCPUs (Intel Xeon).", "Of these, the runs added for the analysis of the shells (methods run: r²SCAN+rVV10) used 4.9 vCPU-hours.", "Of these, the runs added for the analysis of the Fermi level (methods run: r²SCAN+rVV10) used 5.6 vCPU-hours.", "A calculation may also rest on runs that weren't added for it."]}}